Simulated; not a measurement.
{"formula": "CdTe", "space_group": "P6_3mc", "property": "point defect", "of": {"defect": "Te on Cd's site"}, "method": {"name": "DD-RSH-CAM supercell at one k-point, with the atoms held where r²SCAN+rVV10 left them after a search in PBEsol, and corrected for its size", "program": "VASP 6.6.1, with our DFT code for the band gap and the permittivities, and pydefect 0.10.1 for the correction", "known_error": "This sort of defect wasn't checked systematically, but donors' levels deeper than 0.1 eV were 0.4 eV from measured ones on average, and anion vacancies' 0.2 eV."}, "notes": ["Charges from +4 to −2 were calculated, in a supercell of 48 atoms whose images lie 11.9 Å apart. There, at one mean-value k-point, away from Γ, VASP relaxed 28 defect structures with PBEsol, and then, with r²SCAN+rVV10, the best at each charge that the defect held. A relaxation stops, often at its first step in the second functional, once it is predicted to gain under 4 meV more in the first or 8 meV in the second, and that gain is counted. One that runs out of steps may have up to 50 meV left. The size correction (after Kumagai and Oba) uses a static permittivity of 10.0 to 10.4 by axis.", "The remaining notes are on the crystal's structure and ground state.", "The gap in r²SCAN+rVV10 is typically 20 to 30% too narrow, by our tests.", "With spin–orbit coupling a gap in r²SCAN+rVV10 is usually too narrow, so it needn't be nearer the real one than the gap without."], "caution": "Some of these results are doubtful; see the notes after them.", "values": {"host_band_gap_eV": 2.03, "stable_charges": [2, 1, 0, -2], "further_charges_may_be_stable": true, "transition_levels": [{"charges": "+2/+1", "above_valence_band_eV": 0.28, "below_conduction_band_eV": 1.75}, {"charges": "+1/0", "above_valence_band_eV": 0.6, "below_conduction_band_eV": 1.43}, {"charges": "0/-2", "above_valence_band_eV": 1.67, "below_conduction_band_eV": 0.36}]}, "structure": {"cell": {"a": 4.605, "c": 7.55}, "sites": [["Cd", "2b", "1/3", "2/3", 0], ["Te", "2b", "1/3", "2/3", 0.3742]], "relaxed_in": "r²SCAN+rVV10", "starting_structure": "a calculated one from the Materials Project"}, "ground_state": {"method": "r²SCAN+rVV10", "program": "our DFT code", "energy_above_hull_meV_per_atom": 0, "magnetic_order": "none"}, "notes_on_the_results": {"notes": ["VASP then ran DD-RSH-CAM on five of the defect's structures and on the perfect cell, with the atoms held. Those are the states that were stable in r²SCAN or might become so, and the hybrid hasn't tested any other charge. The valence-band top is the perfect cell's highest level, moved by r²SCAN's step from its k-point to the true top, and the gap of 2.0 eV is DD-RSH-CAM's by our DFT code. These values leave out spin–orbit coupling, which narrows the ground state's gap by 0.26 eV. DD-RSH-CAM's share of exact exchange falls from 100% at short range to 14% at long range, which is the inverse of the crystal's electronic permittivity, and is half way between at 0.4 Å.", "As the Fermi level rises through the gap, the defect's charge goes from +2 to +1, then 0, then −2. (+2/+1) lies 0.28 eV above the valence-band top and 1.75 eV below the conduction-band bottom. (+1/0) lies 0.60 eV above the valence-band top and 1.43 eV below the conduction-band bottom. (0/−2) lies 1.67 eV above the valence-band top and 0.36 eV below the conduction-band bottom. It takes more than one electron at once, but there the charge −1 lies 0.01 eV higher, so near that a negative U isn't shown.", "Counting from the valence-band top, the study from r²SCAN+rVV10's energies, in HSE06's gap of 1.6 eV, has (+2/+1) at 0.10 eV; (+1/0) at 0.41 eV; (0/−1) at 1.37 eV; (−1/−2) at 1.40 eV. That puts (+2/+1) 1.51 eV, (+1/0) 1.20 eV, (0/−1) 0.24 eV and (−1/−2) 0.21 eV below HSE06's conduction-band bottom.", "At a charge of +2, it has 4 Te at 2.94 to 2.99 Å, where Cd had 4 Te at 2.82 Å. At a charge of +1, with one unpaired electron and 88% of the atoms' spin on two Te, it has 4 Te at 2.93 to 3.37 Å, where Cd had 4 Te at 2.82 Å, and lies 0.6 Å off the site. At a charge of 0, it has 3 Te at 2.93 Å, where Cd had 4 Te at 2.82 Å (of which 1 Te is now 3.71 Å away), and lies 1.0 Å off the site. At a charge of −2, it has 2 Te at 2.95 to 3.05 Å and 3 Cd at 2.99 to 3.58 Å, where Cd had 4 Te at 2.82 Å (of which 2 Te are now 3.75 to 3.78 Å away), and lies 1.7 Å off the site, and one Te atom has moved 1.2 Å away from the defect's site.", "That near the valence-band top, and at so high a charge, (+2/+1) may not lie in the gap at all, given the error of the correction for the cell's size.", "Places off the site weren't searched at a charge of +4, and so small an ion may lie lower at one. Only the nearest neighbours are listed, so longer bonds may be left out.", "Another form of this crystal is 3 meV per atom lower, so this one may be unstable to a distortion that this supercell can't hold."]}, "run_times": {"this_property": ["Our DFT code, r²SCAN DFPT permittivity and Born charges with their ground state (4 atoms, 196 k-points, 600-point k-mesh for the density and further k-points of its own for the field's response): 92 s on 4 vCPUs (AMD EPYC).", "Our DFT code, RPA@r²SCAN dielectric matrix at one q-point with its ground state (4 atoms, 4 k-points, 1,244 empty bands, 150 eV screening cutoff): 8 s on 16 vCPUs (AMD EPYC).", "Our DFT code, DD-RSH-CAM single point (4 atoms, 144 k-points): 27 s on 16 vCPUs (AMD EPYC).", "Our DFT code, r²SCAN single point, 2 runs (4 atoms): 6 s (75 k-points) and 7 s (320 k-points) on 4 vCPUs (AMD EPYC).", "Our DFT code, r²SCAN single point with band energies, 3 runs (4 atoms): from 6 s (75 k-points, bands at 3 k-points) to 10 s (75 k-points, bands at 60 k-points) on 4 vCPUs, summing to 22 s.", "Our DFT code, HSE06 single point (4 atoms, 144 k-points): 20 s on 16 vCPUs (AMD EPYC).", "Our DFT code, r²SCAN DFPT Γ-point phonons, permittivity and Born charges with their ground state (4 atoms, 196 k-points, 600-point k-mesh for the density and further k-points of its own for the field's response): 91 s on 4 vCPUs (AMD EPYC).", "pydefect, finite-size charge corrections, 29 runs: 2 to 3 s each on 4 vCPUs, summing to 63 s.", "Its runs, timed or not, include those on the perfect crystal, and the semilocal search for the defect's structures."]}}